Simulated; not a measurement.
{"formula": "Lu2Cr2C3", "space_group": "C2/m", "property": "plasma frequency and Fermi velocity", "method": {"name": "r²SCAN", "program": "The DFT code and BoltzTraP2 26.3.1", "known_error": "In our tests on 28 metals, its plasma frequencies missed the measured ones by 13% in the median and were mostly too high, most of all in the magnets Fe and FeSn, at 1.7 and 2.6 times the measured."}, "notes": ["BoltzTraP2 interpolated the bands from 876 irreducible k-points. The sums over the Fermi surface are at 300 K, without spin–orbit coupling. The plasma frequency is Drude's, unscreened. All electrons are taken to have one mean free path λ, which isn't calculated. Correlations that make electrons heavier are left out.", "These are the figures of the magnetic order that is given, and can change much with that order.", "The remaining notes are on the crystal's structure and ground state.", "r²SCAN can give a metal moments that are too large, or that the real one lacks, and can choose the wrong order."], "values": {"plasma_frequency_eV": 2.16, "rms_fermi_velocity_1e5_m_per_s": 2.59, "resistivity_times_mean_free_path_1e-16_ohm_m2": 28.1, "lowest_plasma_frequency_eV": 1.45, "highest_plasma_frequency_eV": 2.98, "resistivity_times_mean_free_path_along_best_axis_1e-16_ohm_m2": 15.1, "resistivity_times_mean_free_path_along_worst_axis_1e-16_ohm_m2": 59.0}, "structure": {"cell": {"a": 10.391, "b": 3.307, "c": 5.404, "beta": 106.65}, "sites": [["Lu", "4i", 0.3912, 0, 0.6838], ["Cr", "4i", 0.1543, 0, 0.8827], ["C", "2a", 0, 0, 0], ["C", "4i", 0.2815, 0, 0.2364]], "relaxed_in": "r²SCAN", "starting_structure": "a calculated one from the Materials Project"}, "ground_state": {"method": "r²SCAN", "program": "dft", "energy_above_hull_meV_per_atom": 0, "magnetic_order": "antiferromagnetic"}, "notes_on_the_results": {"notes": ["The plasma frequency is 2.98 eV along b, 1.74 at 23° from c and 1.45 at 9° from [101], with a root mean square of 2.16. On their own k-mesh, these sums have 0.34 states per eV and atom at the Fermi level.", "The resistivity times λ is 15.1 × 10⁻¹⁶ Ω m² along b, 42.6 at 22° from c and 59.0 at 8° from [101], with a harmonic mean of 28.1."]}, "run_times": {"this_property": ["r²SCAN single point with band energies, 7 runs (14 atoms, 486 k-points, spin-polarised): from 20 s (bands at 126 k-points) to 48 s (bands at 292 k-points) on 16 vCPUs (AMD EPYC), summing to 4.1 min.", "BoltzTraP2, band interpolation and Boltzmann transport, 3 runs (14 atoms, 12 bands): from 4 s (126 irreducible k-points) to 8 s (876 irreducible k-points) on 4 vCPUs (AMD EPYC), summing to 17 s.", "Together these used 67 vCPU-minutes."]}}